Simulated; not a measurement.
{"formula": "Ca3Sn2S7", "space_group": "Ima2", "property": "refractive index and optical absorption", "method": {"name": "r²SCAN+rVV10 by independent particles, moved to HSE06's gap, without excitons, local fields, phonons or spin–orbit coupling", "program": "dft", "known_error": "In our tests on 54 crystals with direct gaps over 1.2 eV, it missed the refractive index measured below the gap by 3% on average, while Abbe numbers were about a quarter too high, and absorption near the edge was often only half the measured."}, "notes": ["The onsets share the error of HSE06's gap. In our tests on 150 semiconductors to which it gave 1 to 4 eV, HSE06 missed the measured gap by 0.3 eV on average, and was up to about 1 eV too narrow in ionic ones.", "The remaining notes are on the crystal's structure and ground state.", "The gap in r²SCAN+rVV10 is typically 20 to 30% too narrow, by our tests."], "caution": "The crystal's structure or ground state is in some doubt; see the notes after the results.", "structure": {"cell": {"a": 27.494, "b": 6.474, "c": 14.204}, "sites": [["Ca", "4a", 0, 0, 0], ["Ca", "4b", 0.25, 0.0014, 0.2824], ["Ca", "8c", 0.107, 0.4976, 0.2363], ["Ca", "8c", 0.1718, 0.0026, 0.0144], ["Sn", "4a", 0, 0, 0.2422], ["Sn", "4b", 0.25, 0.0796, 0.6006], ["Sn", "8c", 0.1071, 0.5645, 0.9266], ["S", "4b", 0.25, 0.243, 0.4477], ["S", "4b", 0.25, 0.7149, 0.6047], ["S", "8c", 0.04, 0.7522, 0.3455], ["S", "8c", 0.046, 0.2175, 0.1458], ["S", "8c", 0.0955, 0.2052, 0.9134], ["S", "8c", 0.0965, 0.7379, 0.0727], ["S", "8c", 0.1724, 0.7434, 0.8492], ["S", "8c", 0.1831, 0.2477, 0.6776]], "relaxed_in": "r²SCAN+rVV10", "starting_structure": "a calculated one from the Materials Project"}, "values": {"refractive_index_at_long_wavelengths": 2.2, "electronic_permittivity": 4.86, "refractive_index_at_589_nm": 2.31, "refractive_index_at_589_nm_by_polarisation": {"along a": 2.24, "along b": 2.4, "along c": 2.3}, "birefringence_at_long_wavelengths": 0.126, "birefringence_at_589_nm": 0.153, "abbe_number": 14, "onset_of_direct_absorption_at_1_per_μm_eV": 3.22, "onset_above_band_gap_eV": 0.09, "onset_of_direct_absorption_at_10_per_μm_eV": 3.34, "direct_absorption_at_589_nm_per_μm": 0, "efficiency_of_an_ideal_solar_cell_0.5_μm_thick_by_direct_absorption_percent": 2.8}, "ground_state": {"method": "r²SCAN+rVV10", "program": "dft", "energy_above_hull_meV_per_atom": 55, "magnetic_order": "none"}, "notes_on_the_results": {"notes": ["Every transition is moved up by 0.64 eV, which makes the least direct gap 3.14 eV, as in HSE06. That is also its band gap.", "The transition across r²SCAN+rVV10's least direct gap, at Γ, is weak: its Kane energy 2|p|²/m is 0.67 eV, as a mean over polarisations (2.0 along a, 0.00 along b and 0.00 along c). The first transition at that point whose mean Kane energy is 1 eV or more lies 0.12 eV higher.", "Some polarisation reaches 1 per μm at 3.16 eV, and at 3.26 eV all of them do, a spread of 0.10 eV. By axis, it is first reached at 3.16 eV along a, 3.25 eV along b and 3.26 eV along c.", "Up to 10 eV, the mean ε₂, smoothed by 0.1 eV, has peaks of 3.5 at 4.6 eV and 8.7 at 6.4 eV.", "Sunlight (AM1.5G) offers 1.2 mA/cm² above the band gap of 3.14 eV, of which a film 500 nm thick on a mirror, with no reflection at its front, absorbs 1.1. With only the radiative loss of a perfect absorber with that gap, a film's efficiency would be 2.8%.", "The remaining notes are on the crystal's structure and ground state.", "Learned potentials relaxed some other structures of this formula and put them higher, and DFT didn't calculate them, so one may still be lower."]}, "run_times": {"this_property": ["HSE06 single point with band energies (48 atoms, 9 k-points, bands at 7 k-points): 2.3 min on 32 vCPUs (Intel Xeon).", "r²SCAN+rVV10 single point with independent-particle optics (48 atoms, 15 k-points, 486 bands, k·p interpolation between the k-points): 3.8 min on 16 vCPUs (Intel Xeon).", "r²SCAN+rVV10 single point with independent-particle optics (48 atoms, 15 k-points, 1 k-point for the optics, 158 empty bands): 2.7 min on 16 vCPUs (Intel Xeon).", "Together these used 3.0 vCPU-hours."]}}